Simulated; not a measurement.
{"formula": "Zn3(PO4)2", "space_group": "C2/c", "property": "refractive index and optical absorption", "method": {"name": "r²SCAN by independent particles, moved to HSE06's gap, without excitons, local fields, phonons or spin–orbit coupling", "program": "dft", "known_error": "In our tests on 54 crystals with direct gaps over 1.2 eV, it missed the refractive index measured below the gap by 3% on average, while Abbe numbers were about a quarter too high, and absorption near the edge was often only half the measured."}, "notes": ["The remaining notes are on the crystal's structure and ground state.", "The gap in r²SCAN is typically 20 to 30% too narrow, by our tests."], "values": {"refractive_index_at_long_wavelengths": 1.62, "electronic_permittivity": 2.62, "refractive_index_at_589_nm": 1.63, "refractive_index_at_589_nm_by_polarisation": {"at 28° from c": 1.62, "at 43° from a": 1.63, "along b": 1.64}, "birefringence_at_long_wavelengths": 0.016, "birefringence_at_589_nm": 0.017, "abbe_number": 68, "onset_of_direct_absorption_at_1_per_μm_eV": 6.49, "onset_above_band_gap_eV": 0.92, "onset_of_direct_absorption_at_10_per_μm_eV": 7.22, "direct_absorption_at_589_nm_per_μm": 0, "efficiency_of_an_ideal_solar_cell_0.5_μm_thick_by_direct_absorption_percent": 0.0}, "structure": {"cell": {"a": 8.195, "b": 5.648, "c": 14.967, "beta": 105.08}, "sites": [["Zn", "4e", 0, 0.248, 0.25], ["Zn", "8f", 0.2322, 0.4456, 0.9323], ["P", "8f", 0.1597, 0.4296, 0.6285], ["O", "8f", 0.0073, 0.4707, 0.3541], ["O", "8f", 0.1193, 0.1943, 0.5777], ["O", "8f", 0.2089, 0.0814, 0.2789], ["O", "8f", 0.217, 0.3929, 0.0628]], "relaxed_in": "r²SCAN", "starting_structure": "a measured one from the Crystallography Open Database"}, "ground_state": {"method": "r²SCAN", "program": "dft", "energy_above_hull_meV_per_atom": 0, "magnetic_order": "none"}, "notes_on_the_results": {"notes": ["Every transition is moved up by 1.36 eV, which makes the least direct gap 5.58 eV, as in HSE06. That is also its band gap.", "The transition across r²SCAN's least direct gap, at Γ, is forbidden or nearly so: its Kane energy 2|p|²/m is under 0.01 eV. The first transition at that point whose mean Kane energy is 1 eV or more lies 0.94 eV higher.", "Direct absorption that is under 1 per μm, but can still matter in a thick piece, begins at the least direct gap of 5.58 eV.", "Some polarisation reaches 1 per μm at 6.46 eV, and at 6.60 eV all of them do, a spread of 0.14 eV.", "Up to 13 eV, the mean ε₂, smoothed, has a peak of 1.5 at 8.8 eV.", "The onsets share the error of HSE06's gap. In our tests on crystals other than halides to which it gave 4 to 6 eV, HSE06 missed 14 measured band gaps by 0.4 eV on average, nearly always too narrow, and 28 edges of absorption by as much, either way."]}, "run_times": {"this_property": ["HSE06 single point (26 atoms, 15 k-points): 30 s on 16 vCPUs (AMD EPYC).", "r²SCAN single point with independent-particle optics, 2 runs (26 atoms, 64 k-points): 18 s (1 k-point for the optics, 44 empty bands) and 1.9 min (74 empty bands) on 16 vCPUs.", "Together these used 42 vCPU-minutes."]}}